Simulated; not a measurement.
{"formula": "Fe2Zn3", "space_group": "I4/mmm", "property": "magnetic ground state among collinear orders", "method": {"name": "r²SCAN", "program": "dft", "known_error": "On metals of V to Ni other than oxides and halides in our tests, it told rightly whether a magnet has a net moment or is an antiferromagnet in 82 of 96, made strong magnets' net moments 14% too large on average, and gave moments to 13 of 22 that have no magnetic order. Its competing phases and elements may have used one too. Put on one zero, their energies agreed within 0.13 meV per atom in nine of ten, but about one magnetic run in fifty ended in another state."}, "notes": ["The moments are spins alone, and a site's is that within a sphere whose radius is about 0.4 of its atom's shortest bond.", "A label such as Zn1 counts that element's sites, in the structure's order.", "Moments that are too large can reverse the polarisation's sign, as they do in iron.", "r²SCAN puts the magnetic metals Cr, Fe and Co too low in energy beside many of their compounds, so one that has been made can seem unstable, most of all where that element is among its competing phases.", "In our tests r²SCAN made most magnetic metals' net moments too large, a few by over half. A weak moment can be several times too large, and even a large one may not be real."], "caution": "Some of these results are doubtful; see the notes after them.", "values": {"magnetic_order": "ferromagnetic", "kind_of_order_is_decided_in_this_method": true, "net_moment_μB_per_formula_unit": 5.15, "magnetisation_T": 0.93, "site_moments_μB": {"Fe": 2.77, "Zn1": -0.08, "Zn2": -0.04}, "spin_polarisation_at_fermi_level_percent": -27, "list_of_orders": [{"order": "parallel spins", "energy_meV_per_magnetic_atom": 0}, {"order": "spins opposed in none of the Fe–Fe pairs at 2.57 Å, none at 3.87 Å and all at 6.15 Å", "energy_meV_per_magnetic_atom": 11.8}, {"order": "spins opposed in none of the Fe–Fe pairs at 2.57 Å, all at 3.87 Å and none at 6.15 Å", "energy_meV_per_magnetic_atom": 21}, {"order": "spins opposed in none of the Fe–Fe pairs at 2.57 Å, all at 3.87 Å and all at 6.15 Å", "energy_meV_per_magnetic_atom": 26}, {"order": "spins opposed in all of the Fe–Fe pairs at 2.57 Å, none at 3.87 Å and half at 6.15 Å", "energy_meV_per_magnetic_atom": 486}]}, "structure": {"cell": {"a": 2.567, "c": 19.494}, "sites": [["Fe", "4e", 0, 0, 0.4008], ["Zn", "2a", 0, 0, 0], ["Zn", "4e", 0, 0, 0.197]], "relaxed_in": "r²SCAN", "starting_structure": "a calculated one from the Alexandria database"}, "ground_state": {"method": "r²SCAN", "program": "dft", "energy_above_hull_meV_per_atom": 16}, "notes_on_the_results": {"notes": ["By their coarse meshes of k-points, the list's energies can be several meV off.", "The polarisation is averaged over about 0.1 eV, and is negative since it favours the minority spin.", "Learned potentials relaxed some other structures of this formula and put them higher, and DFT didn't calculate them, so one may still be lower.", "This is the lowest state found from 11 collinear starts. The list's distances and energies, per Fe, are from rougher runs with fewer k-points, on the structure relaxed from parallel spins. With the two compared states relaxed and with the full k-points, the best other state lies 8.5 meV per Fe higher. The list leaves out further states, from +126 up."]}}